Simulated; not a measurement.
{"formula": "MgZn2N2", "space_group": "P-3m1", "property": "point defect", "of": {"defect": "Al on Zn's site"}, "method": {"name": "HSE06 supercell at one k-point, with the atoms held where r²SCAN left them after a search in PBEsol, and corrected for its size", "program": "VASP 6.6.1, with our DFT code for the band gap and the permittivities, and pydefect 0.10.1 for the correction"}, "notes": ["Charges from +1 to −1 were calculated, in a supercell of 90 atoms whose images lie 9.9 Å apart. There, at one mean-value k-point, away from Γ, VASP relaxed eleven defect structures with PBEsol, and then, with r²SCAN, the best at each charge that the defect held. A relaxation stops, often at its first step in the second functional, once it is predicted to gain under 4 meV more in the first or 8 meV in the second, and that gain is counted. One that runs out of steps may have up to 50 meV left. The size correction (after Kumagai and Oba) uses a static permittivity of 18 to 59 by axis.", "Only the nearest neighbours are listed, so longer bonds may be left out.", "A shallow level's depth isn't the hybrid's own, since the model takes its mass and permittivity from the study in r²SCAN."], "caution": "Some of these results are doubtful; see the notes after them.", "values": {"host_band_gap_eV": 1.45, "stable_charges": [1, 0], "transition_levels": [{"charges": "+1/0", "above_valence_band_eV": 1.45, "below_conduction_band_eV": 0.0, "kind": "shallow donor"}]}, "structure": {"cell": {"a": 3.309, "c": 5.73}, "sites": [["Mg", "1a", 0, 0, 0], ["Zn", "2d", "1/3", "2/3", 0.3476], ["N", "2d", "1/3", "2/3", 0.7665]], "relaxed_in": "r²SCAN", "starting_structure": "a calculated one from the Alexandria database"}, "ground_state": {"method": "r²SCAN", "program": "our DFT code", "energy_above_hull_meV_per_atom": 30, "magnetic_order": "none"}, "notes_on_the_results": {"notes": ["VASP then ran HSE06 on two of the defect's structures and on the perfect cell, with the atoms held. Those are the states that were stable in r²SCAN or might become so, and the hybrid hasn't tested any other charge. The valence-band top is the perfect cell's highest level, moved by r²SCAN's step from its k-point to the true top, and the gap of 1.5 eV is HSE06's by our DFT code.", "As the Fermi level rises through the gap, the defect's charge goes from +1 to 0. (+1/0) is shallow: no deeper state of its electron was found, and a hydrogen-like model with a calculated band mass of 0.13 free-electron masses binds it by under 0.01 eV. No negative state was found to be stable in the gap.", "Counting from the valence-band top, the study from r²SCAN's energies, in the same gap, has (+1/0) shallow, under 0.01 eV from the conduction-band bottom by a hydrogen-like model.", "At a charge of +1, it has 4 N at 1.90 to 1.96 Å, where Zn had 4 N at 2.02 to 2.40 Å.", "In HSE06 some of the charge is in a band at a charge of 0, so that state is left out.", "At a charge of −1 the extra electrons spread widely from each of the search's usual starting structures that settled in PBEsol, whose conduction band lies too low. So four distorted starting structures were relaxed again at a k-point where that band lies 1.02 eV higher. The lowest structure that kept those electrons localised was relaxed in r²SCAN at the usual k-point, and kept them there too.", "These further numbers aren't settled. A state at a charge of 0 isn't counted, since some of the charge is in a band. If it is counted, then by HSE06's own states, at +1 and 0, (+1/0) lies 0.90 eV inside the conduction band. The energy of so spread an electron depends on the cell. At its one k-point, the perfect crystal's lowest empty level lies 1.08 eV above the conduction-band bottom, and the electron gains up to 0.13 eV by exchange with itself.", "The remaining notes are on the crystal's structure and ground state.", "At its size, the gap in r²SCAN is typically 20 to 40% too narrow, by our tests, and can be under half the real one."], "on_the_method": {"known_error": "Twenty donors' levels were 0.13 eV from measured ones on average, but the eight deeper than 0.1 eV were 0.3 off and the worst 1.2."}}, "run_times": {"this_property": ["Our DFT code, r²SCAN single point (5 atoms, 196 k-points): 4 s on 4 vCPUs (AMD EPYC).", "Our DFT code, HSE06 single point (5 atoms, 320 k-points): 12 s on 16 vCPUs (AMD EPYC).", "Our DFT code, r²SCAN single point with band energies (5 atoms, 375 k-points, bands at 4 k-points): 5 s on 4 vCPUs (AMD EPYC).", "Our DFT code, r²SCAN DFPT Γ-point phonons, permittivity and Born charges with their ground state (5 atoms, 847 k-points, further k-points of its own for the field's response): 34 s on 4 vCPUs (Intel Xeon 6975P-C).", "pydefect, finite-size charge corrections, 12 runs: 2 to 3 s each on 4 vCPUs, summing to 27 s.", "Its runs, timed or not, include those on the perfect crystal, and the semilocal search for the defect's structures."]}}